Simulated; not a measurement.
{"formula": "Na3Cu2IrO6", "space_group": "C2/m", "property": "effective masses", "method": {"name": "r²SCAN without spin–orbit coupling or phonons, as the bare bands' conductivity masses, averaged over each edge's carriers at 300 K", "program": "The DFT code and BoltzTraP2 26.3.1", "known_error": "We have no test on magnets, whose masses depend strongly on the functional."}, "notes": ["A carrier's mass is the harmonic mean over directions.", "The distance to the next band is the least at one k-point, among the states within 0.1 eV of the edge.", "The moments are held in their order, which a real crystal may have lost at 300 K. Another order, even of nearly the same energy, can halve or double a heavy mass.", "Values are capped at 50 mₑ. A heavier mass is only rough, and the interpolation's noise can make it far too light.", "The remaining notes are on the crystal's structure and ground state.", "r²SCAN binds monovalent Cu in oxides too weakly against divalent Cu and the metal, by about 0.1 eV for each Cu atom in our test against measurement. So it makes Cu₂O unstable against CuO and Cu, though the real one is stable.", "The ground state's two gaps alone don't show whether spin–orbit coupling has inverted the bands.", "With spin–orbit coupling a gap in r²SCAN is usually too narrow, unless the bands are inverted, so it needn't be nearer the real one than the gap without.", "The magnetic orders were compared without spin–orbit coupling, which is strong on Ir, and can change which is lowest.", "r²SCAN can choose the wrong magnetic order, or give one to a crystal that really has none."], "caution": "Some of these results are doubtful; see the notes after them.", "values": {"electron_mass_mₑ": 0.95, "electron_masses_by_direction_mₑ": {"along a": 0.59, "along b": 0.7, "normal to the ab plane": "over 50"}, "electron_density_of_states_mass_mₑ": 3.1, "effective_density_of_conduction_states_at_300_K_per_cm3": 1.4e+20, "distance_to_the_next_conduction_band_of_its_spin_eV": 0.2, "hole_mass_mₑ": 1.9, "hole_masses_by_direction_mₑ": {"along b": 1.2, "along a": 1.3, "normal to the ab plane": "over 50"}, "hole_density_of_states_mass_mₑ": 4.9, "effective_density_of_valence_states_at_300_K_per_cm3": 2.7e+20, "distance_to_the_next_valence_band_of_its_spin_eV": 0.06}, "structure": {"cell": {"a": 5.294, "b": 9.18, "c": 5.465, "beta": 108.82}, "sites": [["Na", "2a", 0, 0, 0], ["Na", "4g", 0, 0.3301, 0], ["Cu", "4h", 0, 0.1665, 0.5], ["Ir", "2d", 0, 0.5, 0.5], ["O", "4i", 0.2394, 0, 0.7006], ["O", "8j", 0.2308, 0.3362, 0.7002]], "relaxed_in": "r²SCAN", "starting_structure": "a calculated one, made by putting other elements into a structure from the Materials Project or the Crystallography Open Database and relaxing it with the learned potential PET-OMat"}, "ground_state": {"method": "r²SCAN", "program": "dft", "energy_above_hull_meV_per_atom": 33, "magnetic_order": "antiferromagnetic"}, "notes_on_the_results": {"notes": ["Spin–orbit coupling, which is left out, takes much of r²SCAN's gap, so the real masses may be far from these, and even several times lighter.", "Electrons: 0.59 mₑ along a, 0.70 along b and 88 normal to the ab plane, with a harmonic mean of 0.95. Their density-of-states mass, with all bands and valleys, is 3.14 mₑ. At the edge's own wavevector, the next band of its spin lies 0.27 eV higher. Among the states within 0.1 eV of the edge, that vertical distance falls to about 0.20 eV.", "Holes: 1.24 mₑ along b, 1.32 along a and 140 normal to the ab plane, with a harmonic mean of 1.91. Their density-of-states mass, with all bands and valleys, is 4.89 mₑ. At the edge's own wavevector, the next band of its spin lies 0.19 eV lower. Among the states within 0.1 eV of the edge, that vertical distance falls to about 0.06 eV.", "HSE06 puts a band edge in another valley, so the masses may differ from these.", "The gap of these bands, 0.22 eV, is well under HSE06's, 0.41, but HSE06 can overstate the gaps of such compounds, so either may be the nearer.", "The real crystal may be a metal, without these band edges.", "The magnetic cell is twice as large as the crystal's primitive cell. That folds the bands, so the next band can be the same one, brought from another wavevector.", "The remaining notes are on the crystal's structure and ground state.", "Without a U, the gap in r²SCAN of a compound with moments on an open d shell can be several times too narrow."]}, "run_times": {"this_property": ["r²SCAN single point with band energies, 5 runs (24 atoms, 400 k-points, spin-polarised): from 46 s (bands at 78 k-points) to 1.9 min (bands at 320 k-points) on 16 vCPUs (Intel Xeon), summing to 6.4 min.", "BoltzTraP2, band interpolation and Boltzmann transport (24 atoms, 14 bands, 600 irreducible k-points): 9 s on 4 vCPUs (AMD EPYC).", "Together these used 1.7 vCPU-hours."]}}